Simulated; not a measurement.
{"formula": "YSc2PtGa3Ge2", "space_group": "Amm2", "property": "relaxed structure and formation energy", "method": {"name": "r²SCAN", "program": "dft", "known_error": "On alloys and other crystals with few anions or none in our tests, it missed measured formation enthalpies by 0.05 eV per atom and volumes by 1.5% on average. Its competing phases and elements may have used any of our builds. Put on one zero, their energies agreed within 0.13 meV per atom in nine of ten, but about one magnetic run in fifty ended in another state."}, "notes": ["A learned potential took the relaxation's first steps, and DFT finished it. No distortion of lower symmetry was looked for, except any that an order of spins or orbitals brings, so the crystal may be unstable against one.", "The values with spin–orbit coupling rest on a further run, with no atom moved. All the others leave it out.", "The hull is built from a list of measured and predicted phases of these elements, in the same method. Most of those were relaxed by a learned potential and then loosely by DFT, which in a few left the potential's cell as it was.", "In our tests the cohesive energies of 22 transition metals missed by 0.4 eV per atom on average, and a compound carries its elements' errors in proportion.", "The states at the Fermi level are averaged over about 0.1 eV.", "A label such as Ga1 counts that element's sites, in the structure's order.", "Our list of phases has no other structure of this formula, so none was compared."], "values": {"formation_energy_eV_per_atom": -0.857, "energy_above_hull_meV_per_atom": 11, "cohesive_energy_eV_per_atom": 4.65, "band_gap_eV": 0.0, "states_at_fermi_level_per_eV_per_atom": 0.43, "unenhanced_sommerfeld_coefficient_mJ_per_K2_per_mol_of_atoms": 1.01, "density_g_per_cm3": 7.35, "volume_Å3_per_atom": 18.28, "magnetic_order": "none", "formation_energy_with_spin_orbit_eV_per_atom": -0.854, "band_gap_with_spin_orbit_eV": 0.0, "states_at_fermi_level_with_spin_orbit_per_eV_per_atom": 0.44, "dimensions_of_bonding": 3, "is_polar": true, "nearest_neighbours_Å": {"Pt–Ga": 2.56, "Ga–Ge": 2.6, "Sc–Pt": 2.79, "Y–Pt": 2.9}, "neighbours": {"Y": "1 Pt at 2.90 Å, 4 Ge at 2.98 Å, 6 Ga (2 at 3.02 and 4 at 3.22 Å) and 4 Sc (2 at 3.56 and 2 at 3.60 Å)", "Sc": "1 Pt at 2.79 Å, 4 Ge (2 at 2.84 and 2 at 2.88 Å), 6 Ga (2 at 3.12, 2 at 3.17 and 2 at 3.25 Å), 2 Sc at 3.48 Å and 2 Y at 3.56 and 3.60 Å", "Pt": "6 Ga (2 at 2.56 and 4 at 2.65 Å), 2 Sc at 2.79 Å and 1 Y at 2.90 Å", "Ga1": "2 Pt at 2.56 Å, 2 Ge at 2.67 Å, 2 Ga at 2.80 Å, 2 Y at 3.02 Å and 4 Sc at 3.25 Å", "Ga2": "2 Ge at 2.60 and 2.67 Å, 2 Pt at 2.65 Å, 2 Ga at 2.80 and 2.87 Å, 4 Sc (2 at 3.12 and 2 at 3.17 Å) and 2 Y at 3.22 Å", "Ge": "3 Ga (1 at 2.60 and 2 at 2.67 Å), 4 Sc (2 at 2.84 and 2 at 2.88 Å) and 2 Y at 2.98 Å"}, "shortest_distances_of_other_pairs_Å": {"Ge–Ge": 3.8}, "lowest_mixture_of_other_formulas": [{"formula": "ScPtGa2", "space_group": "Cmcm", "share_of_atoms": 0.341, "formation_energy_eV_per_atom": -0.954, "structure_is_by_analogy": true}, {"formula": "Y4Ga2Ge5", "space_group": "P2/m", "share_of_atoms": 0.285, "formation_energy_eV_per_atom": -0.778, "structure_is_from": "Alexandria"}, {"formula": "Sc3PtGa5", "space_group": "P-62m", "share_of_atoms": 0.2, "formation_energy_eV_per_atom": -0.868, "structure_is_by_analogy": true}, {"formula": "ScGe", "space_group": "Cmcm", "share_of_atoms": 0.141, "formation_energy_eV_per_atom": -0.895, "structure_is_from": "the Materials Project"}, {"formula": "Y2PtGe6", "space_group": "Cmce", "share_of_atoms": 0.033, "formation_energy_eV_per_atom": -0.66, "structure_is_by_analogy": true}], "energy_above_that_mixture_meV_per_atom": 11}, "structure": {"cell": {"a": 4.105, "b": 12.037, "c": 6.661}, "sites": [["Y", "2a", 0, 0, 0], ["Sc", "4d", 0, 0.208, 0.3809], ["Pt", "2a", 0, 0, 0.5644], ["Ga", "2b", 0.5, 0, 0.3336], ["Ga", "4e", 0.5, 0.1194, 0.6953], ["Ge", "4e", 0.5, 0.1736, 0.0844]], "relaxed_in": "r²SCAN", "before_relaxation": {"source": "a calculated one from the Open Quantum Materials Database", "space_group": "Amm2", "cell": {"a": 4.127, "b": 12.049, "c": 6.757}, "sites": [["Y", "2a", 0, 0, 0], ["Sc", "4d", 0, 0.2069, 0.3791], ["Pt", "2a", 0, 0, 0.5691], ["Ga", "2b", 0.5, 0, 0.338], ["Ga", "4e", 0.5, 0.1205, 0.6991], ["Ge", "4e", 0.5, 0.1728, 0.0841]]}}, "notes_on_the_results": {"notes": ["The formation energy is relative to hcp Y (ferromagnetic in r²SCAN, unlike the real metal; the moments lower that metal by about 40 meV per Y atom), hcp Sc (ferromagnetic in r²SCAN, unlike the real metal; the moments lower that metal by about 40 meV per Sc atom), fcc Pt, α-Ga and diamond Ge.", "No lower state came from starting with parallel or opposed spins."]}, "run_times": {"relaxation_and_ground_state": ["The learned potential PET-MAD, first guess at the structure, which DFT may not use (9 atoms): 15 s on 4 vCPUs (AMD EPYC).", "r²SCAN single point, 10 runs (9 atoms): from 13 s (192 k-points, light settings) to 36 s (540 k-points) on 4 vCPUs (AMD EPYC), summing to 3.6 min.", "r²SCAN single point, 4 runs (18 atoms, spin-polarised, light settings): from 18 s (128 k-points) to 38 s (144 k-points) on 16 vCPUs (AMD EPYC), summing to 98 s.", "r²SCAN relaxation (9 atoms, 240 k-points, 6 steps): 12 s on 16 vCPUs (AMD EPYC).", "r²SCAN single point with band energies (9 atoms, 288 k-points, bands at 215 k-points): 15 s on 16 vCPUs (AMD EPYC).", "r²SCAN single point with density of states (9 atoms, 175 k-points, 1,400-point k-mesh for the density of states): 13 s on 16 vCPUs (AMD EPYC).", "r²SCAN+SOC single point with density of states (9 atoms, 175 k-points, 1,400-point k-mesh for the density of states): 50 s on 16 vCPUs (AMD EPYC).", "Together these used 66 vCPU-minutes."]}}